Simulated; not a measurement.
{"formula": "LiCe3S6", "space_group": "Cmc2_1", "property": "magnetic ordering temperature, exchange couplings and magnons", "method": {"name": "r²SCAN fit to collinear orders' energies, with a classical Monte Carlo", "program": "The DFT code and UppASD 6.0.2", "known_error": "Our tests had too few crystals with such spins to give its error."}, "notes": ["These values belong to the calculated collinear order, which may well not be the real one, and another order would have others.", "The couplings are from the energies of collinear orders, with the relaxed crystal held. 14 runs were made, in cells of up to 40 atoms. The k-meshes have 24 to 48 points.", "The Curie–Weiss temperature is much rougher than an ordering temperature, and can have the wrong sign where couplings compete.", "With the same couplings, quantum spins S would have mean-field and Curie–Weiss temperatures (S + 1)/S times as large as these classical ones.", "An element's sites are numbered as they come in the structure.", "The remaining notes are on the crystal's structure and ground state.", "r²SCAN leaves the 4f electron of trivalent Ce at the Fermi level, which can make an insulator a metal. A partly filled 4f shell has several states in r²SCAN, and a calculation can end in one that is up to 0.1 eV per atom above the lowest.", "Beside the open 4f shell of trivalent Ce, Eu or Yb, the gap in r²SCAN usually opens at the 4f levels, and was 4 to 8 times too narrow in our tests on five oxides.", "r²SCAN can choose the wrong magnetic order, or give one to a crystal that really has none."], "caution": "The crystal's structure or ground state is in some doubt; see the notes after the results.", "structure": {"cell": {"a": 10.753, "b": 13.24, "c": 6.688}, "sites": [["Li", "4a", 0, 0.1909, 0], ["Ce", "4a", 0, 0.3914, 0.3789], ["Ce", "8b", 0.1799, 0.1048, 0.4681], ["S", "4a", 0, 0.0276, 0.183], ["S", "4a", 0, 0.2289, 0.6345], ["S", "8b", 0.1599, 0.4723, 0.6709], ["S", "8b", 0.1683, 0.2693, 0.1956]], "relaxed_in": "r²SCAN", "starting_structure": "a calculated one from the Alexandria database"}, "values": {"neel_temperature_K": null}, "ground_state": {"method": "r²SCAN", "program": "dft", "energy_above_hull_meV_per_atom": 26, "magnetic_order": "antiferromagnetic", "kind_of_order_is_decided_in_this_method": false}, "notes_on_the_results": {"notes": ["Because of the f moments of Ce, none of the figures below is given as a value.", "They are fitted to E = −Σ J e·e over pairs of unit vectors, so a positive J favours parallel spins. There are 7 couplings, out to 6.9 Å, which take in those of longer bonds. Of the couplings, 3 are too small to tell from none, and taken as none. The fit misses the energies by 0.07 meV per spin, where those energies span 14 meV per spin. The spins are Ce2 0.5 μB, by the orders' net moments. Spin–orbit coupling is left out, and the functional describes the f moments of Ce badly, so what follows may be far from the truth.", "The chief couplings in meV, each with the first atom's number of such neighbours and how their spins lie: Ce2–Ce2 +12.5 (1 at 3.87 Å, parallel), +0.16 (2 at 4.35 Å, opposed), −0.08 (2 at 5.31 Å, opposed), −0.48 (2 at 5.82 Å, opposed).", "All of one atom's couplings add up to: Ce2 +13.3 meV. In such a sum each counts as positive where it favours this order. In the model, parallel spins lie 0.80 meV per spin above this order, with the structure held.", "In the model this order is stable against every small turn, so no spiral, canting or other order lies lower.", "In a classical Monte Carlo (UppASD) it orders at 3.1 K, against 52 K in mean field. The Curie–Weiss temperature is +45 K for these classical spins.", "Magnons, by UppASD's linear spin-wave theory without anisotropy: their band is 103 meV wide, and long waves travel at 1.6 km/s in the fastest direction and 1.1 in the slowest.", "The remaining notes are on the crystal's structure and ground state.", "The magnetic order is undecided, since the lowest states are too close to rank with confidence."]}, "run_times": {"this_property": ["r²SCAN single point, 14 runs (spin-polarised): from 23 s (20 atoms, 48 k-points) to 1.8 min (40 atoms, 3×3×3 k-mesh) on 16 vCPUs (Intel Xeon), summing to 13 min.", "UppASD, classical Heisenberg Monte Carlo temperature scan with the model's ground state and spin waves (4 spins and 14 couplings per cell, supercells of some thousands of spins): 28 s on 16 vCPUs (AMD EPYC).", "Together these used 3.6 vCPU-hours."]}}